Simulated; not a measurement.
{"formula": "FeSi2", "space_group": "C2/m", "property": "plasma frequency and Fermi velocity", "method": {"name": "r²SCAN", "program": "The DFT code and BoltzTraP2 26.3.1", "known_error": "In our tests on 28 metals, its plasma frequencies missed the measured ones by 13% in the median and were mostly too high, most of all in the magnets Fe and FeSn, at 1.7 and 2.6 times the measured."}, "notes": ["BoltzTraP2 interpolated the bands from 814 irreducible k-points. The sums over the Fermi surface are at 300 K, without spin–orbit coupling. The plasma frequency is Drude's, unscreened. All electrons are taken to have one mean free path λ, which isn't calculated. Correlations that make electrons heavier are left out.", "These are the figures of the magnetic order that is given, and can change much with that order.", "The remaining notes are on the crystal's structure and ground state.", "r²SCAN puts the magnetic metals Cr, Fe and Co too low in energy beside many of their compounds, so one that has been made can seem unstable, most of all where that element is among its competing phases."], "caution": "The crystal's structure or ground state is in some doubt; see the notes after the results.", "values": {"plasma_frequency_eV": 1.79, "rms_fermi_velocity_1e5_m_per_s": 2.14, "resistivity_times_mean_free_path_1e-16_ohm_m2": 37.6, "lowest_plasma_frequency_eV": 1.24, "highest_plasma_frequency_eV": 2.37, "resistivity_times_mean_free_path_along_best_axis_1e-16_ohm_m2": 24.4, "resistivity_times_mean_free_path_along_worst_axis_1e-16_ohm_m2": 61.5, "spin_polarisation_of_current_percent": -8}, "structure": {"cell": {"a": 8.35, "b": 2.814, "c": 7.014, "beta": 118.8}, "sites": [["Fe", "4i", 0.1512, 0, 0.1966], ["Si", "4i", 0.1491, 0, 0.5402], ["Si", "4i", 0.3957, 0, 0.1022]], "relaxed_in": "r²SCAN", "starting_structure": "a calculated one from the Alexandria database"}, "ground_state": {"method": "r²SCAN", "program": "dft", "energy_above_hull_meV_per_atom": 136, "magnetic_order": "ferromagnetic", "kind_of_order_is_decided_in_this_method": false}, "notes_on_the_results": {"notes": ["The plasma frequency is 2.37 eV at 6° from c, 1.57 along b and 1.24 at 6° from the normal to the bc plane, with a root mean square of 1.79.", "The resistivity times λ is 24.4 × 10⁻¹⁶ Ω m² at 10° from c, 44.4 along b and 61.5 at 10° from the normal to the bc plane, with a harmonic mean of 37.6.", "The mean plasma frequency is 1.21 eV for the majority spin and 1.32 eV for the minority spin, which add in squares. In these sums the two spins have 0.24 and 0.08 states per eV and atom, with root-mean-square velocities of 1.66 and 3.25 × 10⁵ m/s. With one relaxation time, the current's spin polarisation is 8%, in favour of the minority spin.", "The remaining notes are on the crystal's structure and ground state.", "The crystal lies 136 meV per atom above another structure of this formula, a measured one (COD 2106045) in space group Cmce.", "The magnetic order is undecided, since the lowest states are too close to rank with confidence. DFT often gives a metal weak moments that the real one lacks, so this one's may not be real."]}, "run_times": {"this_property": ["r²SCAN single point with band energies, 3 runs (6 atoms, 1,200 k-points, spin-polarised): from 17 s (bands at 814 k-points) to 22 s (bands at 295 k-points) on 16 vCPUs (Intel Xeon), summing to 58 s.", "BoltzTraP2, band interpolation and Boltzmann transport, 2 runs (6 atoms, 5 bands): 6 s (295 irreducible k-points) and 8 s (814 irreducible k-points) on 4 vCPUs (AMD EPYC).", "Together these used 16 vCPU-minutes."]}}